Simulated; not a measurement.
{"formula": "CaRhIrSi2", "space_group": "I-4m2", "property": "electric field gradients and quadrupole couplings", "method": {"name": "r²SCAN", "program": "dft", "known_error": "These runs use's own PAW data, which differ from the ground state's."}, "notes": ["The gradients are for atoms at rest. Vzz is the tensor's principal value of largest size. A coupling is the size of eQVzz/h, for the isotope's tabulated quadrupole moment Q (Stone, IAEA, INDC(NDS)-0833, 2021).", "Spin–orbit coupling is left out, which can move the gradients at and beside Ir. In our tests it moved some heavy elements' by next to nothing, and Bi's in Bi₂Se₃ by over half."], "caution": "Some of these results are doubtful; see the notes after them.", "structure": {"cell": {"a": 4.078, "c": 10}, "sites": [["Ca", "2a", 0, 0, 0], ["Rh", "2c", 0, 0.5, 0.25], ["Ir", "2d", 0, 0.5, 0.75], ["Si", "4e", 0, 0, 0.3732]], "relaxed_in": "r²SCAN", "starting_structure": "a calculated one from the Open Quantum Materials Database"}, "values": {"sites": {"Ca": {"Vzz_1e21_V_per_m2": -2.12, "asymmetry": 0.0, "isotope": "43Ca", "quadrupole_coupling_size_MHz": 2.09, "highest_NQR_line_MHz": 0.447}, "Rh": {"Vzz_1e21_V_per_m2": null}, "Ir": {"Vzz_1e21_V_per_m2": 3.45, "asymmetry": 0.0, "Vzz_axis": "along c", "isotope": "191Ir", "quadrupole_coupling_size_MHz": 68.1, "highest_NQR_line_MHz": 34.0}, "Si": {"Vzz_1e21_V_per_m2": 1.03, "asymmetry": 0.88}}}, "ground_state": {"method": "r²SCAN", "program": "dft", "energy_above_hull_meV_per_atom": 0, "magnetic_order": "none"}, "notes_on_the_results": {"notes": ["In 10²¹ V/m², Vzz comes out as +0.2 (asymmetry 0.00) at Rh. That isn't given as a value, since it changes much with the k-points.", "By Löwdin's projections in the DFT code, Ir's d orbitals hold 8.12 electrons, and dxy + dx²−y² − (dxz + dyz)/2 − dz² is −0.15, with z along the axis of Vzz. These counts move charge from anions to cations, so they compare only between sites with like neighbours, and to about 0.03 electron. A positive imbalance makes Vzz more positive, but uneven p orbitals, which aren't counted, often outweigh it.", "The gradient at Ir is less sure than the known error says.", "At Ca and Si, a coarser mesh of k-points may change the gradient by up to a quarter, or by 0.04 × 10²¹ V/m² where it is small.", "Where the asymmetry is near 1, Vzz's sign and axis say little."]}, "run_times": {"this_property": ["r²SCAN single point with electric field gradients (5 atoms, 4,800 k-points): 1.8 min on 4 vCPUs (Intel Xeon).", "r²SCAN single point with electric field gradients on a coarser k-mesh as a check (5 atoms, 2,304 k-points): 28 s on 4 vCPUs (Intel Xeon).", "r²SCAN single point (5 atoms, 1,125 k-points): 16 s on 4 vCPUs (AMD EPYC).", "Together these used 10 vCPU-minutes."]}}